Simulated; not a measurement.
{"formula": "CsCuMgF6", "space_group": "Imma", "property": "orbital make-up of the electronic states", "method": {"name": "r²SCAN, with Löwdin's projections of the states", "program": "our DFT code", "known_error": "In our tests on 61 crystals, our DFT code and VASP agreed within 0.05 eV on a centre and 1 point on a share nine times in ten, but another choice of orbitals often changes a share by 10 to 60% of itself, and typically moves a centre by 0.1 eV, or by 0.3 for an early metal's d and 0.7 for a metal's p."}, "notes": ["Our DFT code projects the states on free atoms' orbitals, made orthogonal by Löwdin's method, and our own script averages over energy, so counts and shares are approximate.", "A shell's centre is the mean energy of the middle 80% of its filled states, over all its element's atoms, and its marks are the means around their 10% and 90% points. Its count includes its share of the bonds, so a formally empty shell has one too.", "What a shell has below the lowest energy that is counted, as in the 2s bands of N, O and F, is left out, so its count can be short.", "Energies are from the valence-band top, and states are counted down to −12 eV, or −17 for Cs 5p. A shell may have gaps between its marks, so its centre is a mean and needn't be a level. Weight in a distant band can pull a mark far out, and the centre too.", "The shares of the highest filled and the lowest empty state are means over any states that are degenerate with them. Those within 0.3 eV can differ, since a flatter band nearby can outweigh that state.", "The rest of the states lies in shells that aren't named, such as most elements' outer s, or in no orbital, as between the atoms. Most metals' empty p shells aren't projected on, so their neighbours' counts and shares take in part of that weight.", "The empty d shell of Cs isn't projected on, so the other atoms' shares take in part of that weight.", "These states are calculated without spin–orbit coupling, which would split Cs 5p.", "The remaining notes are on the crystal's structure and ground state.", "r²SCAN can choose the wrong magnetic order, or give one to a crystal that really has none."], "caution": "The crystal's structure or ground state is in some doubt; see the notes after the results.", "values": {"filled_shells": {"Cs 5p": {"electrons_per_atom": 6.0, "centre_eV": -4.55, "lower_mark_eV": -4.9, "upper_mark_eV": -3.5}, "Cu 3d": {"electrons_per_atom": 8.7, "centre_eV": -3.29, "lower_mark_eV": -5.5, "upper_mark_eV": -0.8}, "F 2p": {"electrons_per_atom": 5.7, "centre_eV": -1.82, "lower_mark_eV": -4.3, "upper_mark_eV": -0.5}}, "shares_within_0.3_eV_of_the_valence_band_top_percent": {"F 2p": 85, "Cu 3d": 13, "the rest": 1}, "shares_within_0.3_eV_of_the_conduction_band_bottom_percent": {"Cu 3d": 59, "F 2p": 38, "the rest": 3}, "shares_of_the_highest_filled_state_percent": {"F 2p": 80, "Cu 3d": 18, "the rest": 2}, "shares_of_the_lowest_empty_state_percent": {"Cu 3d": 61, "F 2p": 36, "the rest": 3}}, "structure": {"cell": {"a": 7.201, "b": 7.209, "c": 10.2}, "sites": [["Cs", "4e", 0, 0.25, 0.6205], ["Cu", "4a", 0, 0, 0], ["Mg", "4c", 0.25, 0.25, 0.25], ["F", "4e", 0, 0.25, 0.3211], ["F", "4e", 0, 0.25, 0.941], ["F", "16j", 0.1864, 0.0481, 0.1233]], "relaxed_in": "r²SCAN", "starting_structure": "a calculated one from the Alexandria database"}, "ground_state": {"method": "r²SCAN", "program": "our DFT code", "energy_above_hull_meV_per_atom": 0, "magnetic_order": "antiferromagnetic"}, "notes_on_the_results": {"notes": ["The highest energy at which Cs 5p holds most of the states is −4.37 eV, with no empty range between that and the next filled states.", "The remaining notes are on the crystal's structure and ground state.", "Without a U, the gap in r²SCAN of a compound with moments on an open d shell can be several times too narrow."]}, "run_times": {"this_property": ["Our DFT code, r²SCAN single point with density of states (18 atoms, 5×5×5 k-mesh, 10×10×10 k-mesh for the density of states, spin-polarised): 3.0 min on 16 vCPUs (Intel Xeon)."]}}